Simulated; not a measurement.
{"formula": "CsCo2Se3", "space_group": "Cmcm", "property": "altermagnetism and spin splitting", "method": {"name": "r²SCAN+rVV10", "program": "dft", "known_error": "Its classing of a given order agreed with a second analysis for all 137 antiferromagnets in our tests, so it is as sure as the calculated order and structure."}, "notes": ["The remaining notes are on the crystal's structure and ground state.", "r²SCAN+rVV10 can give a metal moments that are too large, or that the real one lacks, and can choose the wrong order."], "caution": "The crystal's structure or ground state is in some doubt; see the notes after the results.", "structure": {"cell": {"a": 9.906, "b": 11.758, "c": 5.448}, "sites": [["Cs", "4c", 0, 0.1605, 0.25], ["Co", "8e", 0.3604, 0, 0], ["Se", "4c", 0, 0.6169, 0.25], ["Se", "8g", 0.2339, 0.8822, 0.25]], "relaxed_in": "r²SCAN+rVV10", "starting_structure": "a calculated one from the Open Quantum Materials Database"}, "values": {"is_altermagnet": false, "largest_spin_moment_within_a_sphere_μB": 2.16, "best_other_order_less_best_altermagnet_meV_per_magnetic_atom": -43}, "ground_state": {"method": "r²SCAN+rVV10", "program": "dft", "energy_above_hull_meV_per_atom": 37, "magnetic_order": "antiferromagnetic"}, "notes_on_the_results": {"notes": ["In the calculated order, spins are parallel out to 2.72 Å, and opposed in all of the Co–Co pairs at 2.77 Å and in all at 3.88 Å. The real crystal's pattern can be another.", "It isn't an altermagnet, since an inversion takes one spin's atoms to the other's, which makes the two spins' bands the same at every k-point. Of the orders that were searched, the best altermagnet lies 43 meV per Co higher. That compares the best order of each sort on the structure and k-points of the search's rougher runs, and so leaves out what each gains by relaxing.", "The remaining notes are on the crystal's structure and ground state.", "The ground state's bands, in r²SCAN+rVV10, touch or overlap only slightly, and that functional can close a real gap."]}}